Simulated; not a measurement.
{"fragment": "Al(Me-amd)Cl2", "formula": "AlC4H9N2Cl2", "abbreviations": {"Me-amd": "N,N'-dimethylacetamidinate, C4H9N2"}, "face": "θ-CuAl₂(001)", "about": "Part of a network of reactions for the thermal atomic layer deposition of CuAl2 on itself. The slab was cut from the crystal at rev-vdW-DF2's lattice (a = 6.044, c = 4.870 Å), and is 7.1 Å thick, with its lowest 55% of atoms held and Al outermost. In rev-vdW-DF2 it had the lowest surface energy of 29 endings of 9 low-index faces that aren't polar, each in its smallest cell, at chemical potentials midway between those of the film's equilibria with its two neighbouring solids. In rev-vdW-DF2's tests of this slab with Cl, CO and an adatom, a finer k-mesh than the energies' moved an energy of adsorption by up to 0.07 eV (5.8%), a wider cell (where the site was the same) by 0.02 eV (1.8%), and more held layers by 0.10 eV (8.0%), where the percentages are of those energies' mean size. The film is taken to be this form of the crystal, though it may grow in another, or be amorphous.", "method": "Plane-wave PAW DFT. rev-vdW-DF2 made the structures and vibrations, from starts that learned potentials proposed, and r²SCAN+rVV10, optB88-vdW and RPBE are single points on those structures. optB88-vdW is close kin to rev-vdW-DF2, so their agreement shows little, and RPBE has no dispersion, so it binds large fragments too weakly. A star marks what is adsorbed. Each fragment is alone in its cell on a clean face, where a film that grows is crowded and rough. Energies are electronic, with no zero-point energy unless they say so. The slab is Al64Cu24, with its lowest 48 atoms held, in a cell of 1.46 nm² by 25 Å, with a dipole correction. Its k-mesh is 3×3 for structures and 3×3 for energies, which are extrapolated from a Gaussian smearing of 0.2 eV. Each energy had a search for lower electronic states. rev-vdW-DF2's also tested for a magnet, and the other methods have spin only where it found one. Free molecules and solids were relaxed in rev-vdW-DF2 too, in cells and meshes of their own, and each method has one cutoff for them and the slab. Atoms count as bonded within 1.22 times the sum of their covalent radii plus 0.1 Å, and hollows of different stacking aren't told apart. Wavenumbers are with the slab held still, so by the reduced mass the stretch of a bond to one of its atoms is too low, by up to about half where that atom is much the lighter.", "search": "The learned potential PET-MAD relaxed 112 starts, which were made by docking it at random sites. It then tried 96 changes to the lowest. Another learned potential relaxed 144 more starts. DFT relaxed 5 of the proposed structures.", "known_errors": ["Against 9 binding energies of H, O and small molecules on Ru, Rh and Ir, derived from measurements, the mean absolute error was 0.33 eV (29% of the mean size) in rev-vdW-DF2, 0.49 (43%) in r²SCAN+rVV10, 0.33 (29%) in optB88-vdW and 0.29 (25%) in RPBE. In rev-vdW-DF2, all of them were too strong. RPBE's error is mostly that of NH₃ and two alkanes, which it binds too weakly or not at all. In rev-vdW-DF2, 7 differences between them of over 0.2 eV (0.61 on average) were 25% off, and 100% had the right sign. So rev-vdW-DF2 missed our pass mark (0.2 eV and 25%, with differences under 50% off and 85% right in sign). Trends between faces are barely tested. No measured case had a halogen, a precursor or a large ligand, or was on Mo or a compound.", "In all 26 whole reactions that were checked against tabulated enthalpies (of metal halides, carbonyls and RuO₄), all four methods put the way from the gaseous precursor to the film too far uphill, by a mean 1.6 to 1.9 eV a molecule (47% to 57% of the mean size). Their spread doesn't show this error, and how it's shared among the steps is unknown.", "A random 75 early fragments were searched again, about three times as hard and from another seed. In rev-vdW-DF2 that found a state over 0.1 eV lower (3% of a mean formation energy) in 6 of them, by at most 0.8 eV. The larger ones among them had had about 50 to 65 starts on PET-MAD, where later ones have 112."], "first_starts_that_became_something_else_on_PET-MAD": {"Al(Me-amd)Cl* + Cl*": 14}, "adsorption_energy_eV": {"reaction": "Al(Me-amd)Cl2(g) → Al(Me-amd)Cl2*", "rev-vdW-DF2": -1.9, "r²SCAN+rVV10": -2.0, "optB88-vdW": -2.03, "RPBE": -0.13, "range": "1.90 eV, 125% of their mean size (0.13 eV without RPBE)", "signs": "agree"}, "formation_energy_eV": {"reaction": "Al(solid) + 4 CH4(g) + 2 NH3(g) + 2 HCl(g) → Al(Me-amd)Cl2* + 7.5 H2(g)", "rev-vdW-DF2": -0.96, "r²SCAN+rVV10": -0.61, "optB88-vdW": -1.44, "RPBE": 1.88, "range": "3.32 eV, 272% of their mean size (0.83 eV without RPBE)", "signs": "differ, but only by RPBE's"}, "desorption": {"about": "Whole, by detailed balance with an ideal gas, assuming that every collision sticks with no barrier, on 15 sites a nm². It may react sooner. The adsorbate's atoms vibrate harmonically on a rigid slab, with imaginary modes and those under 50 cm⁻¹ raised to that, which understates the entropy of what is loosely bound.", "°C": [200, 300, 400], "rev-vdW-DF2_zero_point_change_on_adsorbing_eV": 0.01, "free_energy_of_adsorption_at_10_Pa_eV": {"rev-vdW-DF2": [-0.21, 0.14, 0.49], "r²SCAN+rVV10": [-0.31, 0.04, 0.39], "optB88-vdW": [-0.34, 0.01, 0.36]}, "log10_rate_constant_per_s": {"rev-vdW-DF2": [1.5, 5.0, 7.3], "r²SCAN+rVV10": [0.4, 4.1, 6.6], "optB88-vdW": [0.2, 3.8, 6.4], "range": [1.3, 1.2, 0.9]}, "unbound_at_this_structure_or_too_weakly_bound_for_a_rate_in": ["RPBE"]}, "in_rev-vdW-DF2": {"bonded": "Al to 2 Al; N to 1 Al (×2); C to 1 Al; Cl to 1 Al", "bonds_to_the_slab_Å": {"Al1–Al(s)": [2.79, 2.95], "N6–Al(s)": [1.92], "C7–Al(s)": [2.17], "N12–Al(s)": [1.95], "Cl17–Al(s)": [2.3]}, "own_bonds_Å": {"Al1–N6": 2.02, "C2–N6": 1.48, "N6–C7": 1.54, "C7–C8": 1.52, "Al1–N12": 2.01, "C7–N12": 1.5, "N12–C13": 1.47, "Al1–Cl17": 2.51, "Al1–Cl18": 2.16}, "bader_charge_e": -2.03, "bader_charges_e": {"Al1": 1.95, "C2": 0.29, "N6": -1.48, "C7": -0.05, "C8": 0.01, "N12": -1.49, "C13": 0.3, "Cl17": -0.87, "Cl18": -0.81}, "work_function_eV": {"clean": 4.06, "with_it": 4.42}, "largest_move_of_a_slab_atom_Å": 0.69, "wavenumbers_cm-1": "57 73 89 113 130 136 143 162 167 210 215 237 242 252 293 315 343 353 359 382 454 466 507 545 668 713 766 991 1018 1052 1065 1091 1094 1106 1134 1172 1351 1389 1397 1418 1423 1433 1442 1450 1459 2889 2914 2924 2970 2988 2995 3008 3012 3018", "poses_and_their_eV_above_it_on_the_structures_mesh": [["Al to 2 Al; N to 1 Al (×2); C to 1 Al; Cl to 1 Al", 0.0], ["Al to 4 Al and 1 Cu; N to 1 Al (×2); C to 1 Al; Cl to 1 Al (×2)", 0.0], ["N to 1 Al (×2); C to 1 Al", 0.01]], "structure_Å": "Al1 0.00 0.00 2.39; C2 2.07 -2.11 2.96; H3 1.33 -2.92 2.92; H4 3.06 -2.54 2.71; H5 2.09 -1.72 3.98; N6 1.66 -1.08 1.98; C7 2.54 0.18 1.86; C8 3.58 0.28 2.96; H9 4.17 1.20 2.86; H10 4.30 -0.56 2.90; H11 3.13 0.27 3.97; N12 1.50 1.25 1.90; C13 1.78 2.44 2.72; H14 1.93 2.18 3.78; H15 0.90 3.10 2.67; H16 2.65 3.00 2.35; Cl17 -1.39 -2.09 2.48; Cl18 -0.19 0.33 4.52; Al(s) 0.83 1.70 0.12; Al(s) -1.90 0.82 0.52; Al(s) 1.54 -1.71 0.17; Al(s) 3.63 0.43 -0.01; Al(s) -1.24 -2.43 0.21"}, "run_times": ["a search for a fragment's poses with the learned potential PET-MAD (106 atoms): 648 s on 16 vCPUs (AMD EPYC).", "relaxations with a learned potential, and not DFT (106 atoms): 13 s on one shared H100.", "rev-vdW-DF2 relaxation of a slab, 6 runs (88 to 106 atoms): 45 to 356 s each on 16 vCPUs (AMD EPYC, Intel Xeon).", "rev-vdW-DF2 single point on a slab, with a search for lower electronic states, 4 runs (88 to 106 atoms): 29 to 357 s each on 16 vCPUs (AMD EPYC).", "r²SCAN+rVV10 single point on a slab, with a search for lower electronic states, 2 runs (88 to 106 atoms): 112 to 212 s each on 16 vCPUs (AMD EPYC).", "optB88-vdW single point on a slab, with a search for lower electronic states, 2 runs (88 to 106 atoms): 32 to 94 s each on 16 vCPUs (AMD EPYC).", "RPBE single point on a slab, with a search for lower electronic states, 2 runs (88 to 106 atoms): 34 to 49 s each on 16 vCPUs (AMD EPYC).", "rev-vdW-DF2 force constants of an adsorbate by finite differences in the DFT code, 3 runs (106 atoms): 1,053 to 1,342 s each on 16 vCPUs (AMD EPYC)."]}